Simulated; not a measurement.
{"fragment": "HCN", "formula": "CHN", "face": "C54-TiSi₂(131)", "about": "Part of a network of reactions for the thermal atomic layer deposition of TiSi2 on itself. The slab was cut from the crystal at rev-vdW-DF2's lattice (a = 4.805, b = 8.267, c = 8.541 Å), and is 7.5 Å thick, with its lowest 50% of atoms held and Si and Ti outermost. In rev-vdW-DF2 its surface energy is 10% above that of the lowest face that was tried, (111), at chemical potentials midway between those of the film's equilibria with its two neighbouring solids. In rev-vdW-DF2's tests of this slab with Cl, CO and an adatom, a finer k-mesh than the energies' moved an energy of adsorption by up to 0.01 eV (0.8%), a wider cell (where the site was the same) by 0.008 eV (0.5%), and more held layers by 0.01 eV (0.7%), where the percentages are of those energies' mean size. By rev-vdW-DF2's static energies this ending would take up more Si even at the film's Si-poor limit, so a lone fragment here binds to a face that would probably be partly covered. The film is taken to be this form of the crystal, though it may grow in another, or be amorphous.", "method": "Plane-wave PAW DFT. rev-vdW-DF2 made the structures and vibrations, from starts that learned potentials proposed, and r²SCAN+rVV10, optB88-vdW and RPBE are single points on those structures. optB88-vdW is close kin to rev-vdW-DF2, so their agreement shows little, and RPBE has no dispersion, so it binds large fragments too weakly. A star marks what is adsorbed. Each fragment is alone in its cell on a clean face, where a film that grows is crowded and rough. Energies are electronic, with no zero-point energy unless they say so. The slab is Ti24Si48, with its lowest 36 atoms held, in a cell of 1.11 nm² by 22.5 Å, with a dipole correction. Its k-mesh is 2×2 shifted for structures and 3×3 shifted for energies, which are extrapolated from a Gaussian smearing of 0.2 eV. Each energy had a search for lower electronic states. rev-vdW-DF2's also tested for a magnet, and the other methods have spin only where it found one. Free molecules and solids were relaxed in rev-vdW-DF2 too, in cells and meshes of their own, and each method has one cutoff for them and the slab. Atoms count as bonded within 1.22 times the sum of their covalent radii plus 0.1 Å, and hollows of different stacking aren't told apart. Wavenumbers are with the slab held still, so by the reduced mass the stretch of a bond to one of its atoms is too low, by up to about half where that atom is much the lighter.", "search": "The learned potential PET-MAD relaxed 40 starts, which were made by docking it at random sites. It then tried 16 changes to the lowest. Another learned potential relaxed 96 more starts. DFT relaxed 5 of the proposed structures.", "known_errors": ["Against 9 binding energies of H, O and small molecules on Ru, Rh and Ir, derived from measurements, the mean absolute error was 0.33 eV (29% of the mean size) in rev-vdW-DF2, 0.49 (43%) in r²SCAN+rVV10, 0.33 (29%) in optB88-vdW and 0.29 (25%) in RPBE. In rev-vdW-DF2, all of them were too strong. RPBE's error is mostly that of NH₃ and two alkanes, which it binds too weakly or not at all. In rev-vdW-DF2, 7 differences between them of over 0.2 eV (0.61 on average) were 25% off, and 100% had the right sign. So rev-vdW-DF2 missed our pass mark (0.2 eV and 25%, with differences under 50% off and 85% right in sign). Trends between faces are barely tested. No measured case had a halogen, a precursor or a large ligand, or was on Mo or a compound.", "A random 75 early fragments were searched again, about three times as hard and from another seed. In rev-vdW-DF2 that found a state over 0.1 eV lower (3% of a mean formation energy) in 6 of them, by at most 0.8 eV. The larger ones among them had had about 50 to 65 starts on PET-MAD, where later ones have 112."], "adsorption_energy_eV": {"reaction": "HCN(g) → HCN*", "rev-vdW-DF2": -2.09, "r²SCAN+rVV10": -2.2, "optB88-vdW": -2.12, "RPBE": -1.32, "range": "0.88 eV, 46% of their mean size (0.11 eV without RPBE)", "signs": "agree"}, "formation_energy_eV": {"reaction": "CH4(g) + NH3(g) → HCN* + 3 H2(g)", "rev-vdW-DF2": 1.12, "r²SCAN+rVV10": 1.38, "optB88-vdW": 0.98, "RPBE": 1.88, "range": "0.90 eV, 67% of their mean size (0.40 eV without RPBE)", "signs": "agree"}, "desorption": {"about": "Whole, by detailed balance with an ideal gas, assuming that every collision sticks with no barrier, on 15 sites a nm². It may react sooner. The adsorbate's atoms vibrate harmonically on a rigid slab, with imaginary modes and those under 50 cm⁻¹ raised to that, which understates the entropy of what is loosely bound.", "°C": [200, 300, 400], "rev-vdW-DF2_zero_point_change_on_adsorbing_eV": 0.07, "free_energy_of_adsorption_at_10_Pa_eV": {"rev-vdW-DF2": [-0.83, -0.57, -0.31], "r²SCAN+rVV10": [-0.93, -0.67, -0.41], "optB88-vdW": [-0.85, -0.59, -0.33], "RPBE": [-0.05, 0.21, 0.47]}, "log10_rate_constant_per_s": {"rev-vdW-DF2": [-4.6, -0.8, 1.8], "r²SCAN+rVV10": [-5.7, -1.8, 1.0], "optB88-vdW": [-4.9, -1.0, 1.6], "RPBE": [3.7, 6.0, 7.6], "range": [9.4, 7.8, 6.6], "range_without_RPBE": [1.1, 1.0, 0.8]}}, "in_rev-vdW-DF2": {"bonded": "C to 1 Si and 1 Ti; N to 2 Ti", "bonds_to_the_slab_Å": {"C1–Si(s)": [1.86], "C1–Ti(s)": [2.28], "N3–Ti(s)": [1.87, 2.19]}, "own_bonds_Å": {"C1–H2": 1.1, "C1–N3": 1.33}, "bader_charge_e": -1.58, "bader_charges_e": {"C1": -0.35, "H2": 0.07, "N3": -1.3}, "work_function_eV": {"clean": 4.38, "with_it": 4.38}, "d_band_centre_of_the_bonded_atoms_when_clean_eV": 1.09, "largest_move_of_a_slab_atom_Å": 0.87, "wavenumbers_cm-1": "254 307 379 445 577 659 1129 1278 3004", "poses_and_their_eV_above_it_on_the_structures_mesh": [["C to 1 Si and 1 Ti; N to 2 Ti", 0.0], ["C to 1 Si and 1 Ti; N to 1 Si and 1 Ti", 0.0], ["C to 2 Si and 1 Ti; N to 1 Si and 1 Ti", 0.04], ["C to 1 Si and 1 Ti; N to 1 Si and 1 Ti", 0.09], ["C to 1 Si and 1 Ti; N to 2 Si and 1 Ti", 0.1]], "structure_Å": "C1 0.00 0.00 1.42; H2 0.04 -0.50 2.40; N3 -1.01 0.77 1.02; Ti(s) -0.93 -0.81 -0.50; Si(s) 1.39 0.41 0.25; Ti(s) -1.91 2.00 -0.07"}, "notes_on_the_results": {"doubts": ["It moves an atom of the slab by 0.87 Å, so it doesn't simply lie on the face as that was cut."]}, "run_times": ["a search for a fragment's poses with the learned potential PET-MAD (75 atoms): 154 s on 16 vCPUs (AMD EPYC).", "relaxations with a learned potential, and not DFT (75 atoms): 31 s on one shared H100.", "rev-vdW-DF2 relaxation of a slab, 6 runs (72 to 75 atoms): 31 to 153 s each on 16 vCPUs (AMD EPYC, Intel Xeon).", "rev-vdW-DF2 single point on a slab, with a search for lower electronic states, 4 runs (72 to 75 atoms): 17 to 430 s each on 16 vCPUs (AMD EPYC, Intel Xeon).", "r²SCAN+rVV10 single point on a slab, with a search for lower electronic states, 2 runs (72 to 75 atoms): 97 to 142 s each on 16 vCPUs (AMD EPYC).", "optB88-vdW single point on a slab, with a search for lower electronic states, 2 runs (72 to 75 atoms): 26 to 41 s each on 16 vCPUs (AMD EPYC).", "RPBE single point on a slab, with a search for lower electronic states, 2 runs (72 to 75 atoms): 35 to 38 s each on 16 vCPUs (Intel Xeon).", "rev-vdW-DF2 force constants of an adsorbate by finite differences in the DFT code (75 atoms): 186 s on 16 vCPUs (AMD EPYC)."]}